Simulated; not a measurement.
{"formula": "TaGe2", "space_group": "P6_222", "property": "dilute substitutional solute", "of": {"solute": "P"}, "method": {"name": "r²SCAN supercell, relaxed in a fixed cell and corrected for its strain", "program": "dft", "known_error": "In pure non-magnetic metals, plain r²SCAN missed 22 measured heats of solution by 0.13 eV on average and up to 0.5, 32 changes of volume by 0.6 Å³ and up to 3.8, with transition metals' the worst, and 18 bindings with a vacancy by 0.07 eV and up to 0.2, and all three heats at saturation were 0.3 to 0.7 eV too high; no compound was checked."}, "notes": ["One atom of P took the place of one of Ge or Ta in a supercell of 72 atoms that repeats every 9.9 Å, and the atoms were relaxed in the fixed cell. Each of two unlike sites was calculated.", "The values leave out spin–orbit coupling."], "caution": "Some of these results are doubtful; see the notes after them.", "values": {"replaces": "Ge", "heat_of_solution_from_its_element_eV": -0.26, "chemical_potential_of_the_replaced_atom_for_that_heat_from_its_element_eV": 0.0, "heat_of_solution_at_saturation_eV": 1.13, "change_of_volume_Å3_per_solute_atom": -2.7}, "structure": {"cell": {"a": 4.97, "c": 6.744}, "sites": [["Ta", "3c", 0.5, 0, 0], ["Ge", "6i", 0.1636, 0.3272, 0]], "relaxed_in": "r²SCAN", "starting_structure": "a measured one from the Crystallography Open Database"}, "ground_state": {"method": "r²SCAN", "program": "dft", "energy_above_hull_meV_per_atom": 26, "magnetic_order": "none"}, "notes_on_the_results": {"notes": ["Its heat of solution on Ge is −0.26 eV, counted from black P (space group Cmce; measured enthalpies usually start from red P or else from white P, which lies higher), so dissolving it gives off heat. By these energies the host lies above a mixture of other phases, and so can't grow in equilibrium. The conditions that those would set stand in for its growth, with a chemical potential, counted from the element at 0 K, of 0.00 eV for Ge. The heat would be 3.02 eV on Ta. At saturation the heat on Ge is 1.13 eV, with chemical potentials, counted from the elements at 0 K, of −1.39 eV for P and 0.00 eV for Ge, in equilibrium with elemental Ge, solid Ta₅Ge₃ from our own calculations and solid TaP from the Materials Project. That heat depends on how stable solid Ta₅Ge₃ really is, for which only a predicted structure was used. The higher the heat at saturation, the less dissolves. The host lies 26 meV per atom above its competing phases of other formulas, and is taken as level with them for the chemical potentials, which is a convention: setting them by the host and some of those phases could move a heat by many times that much.", "With the P on Ge, relaxing moves the nearest atoms: 5 Ge by 0.02 Å outwards; 5 Ta by 0.06 Å inwards on average. The P ends 0.04 Å off the site, and as nearest neighbours has 5 Ta at 2.60 to 2.89 Å and 5 Ge at 2.66 to 2.94 Å. By the cell's stress and the host's bulk modulus, each atom of P would shrink the crystal by 2.7 Å³, or 17% of a mean atom's volume. This state has no moments, and no run started with one on the solute.", "On Ta the P would change the volume by +5.6 Å³, ends 0.85 Å off the site, and has 5 Ge at 2.37 to 2.66 Å and 2 Ta at 2.81 Å.", "No site between the atoms was calculated. Each cell was relaxed again after the P had been pushed 0.3 Å off its place, so that no symmetry could hold it. That lowered the cell's energy by 0.96 eV for the lone P on Ta, and the results above are for that form. A lower form may still have been missed. Zero-point motion and the entropy of vibrations are left out."]}, "run_times": {"this_property": ["Choice of a supercell: 2 s on 16 vCPUs (AMD EPYC).", "r²SCAN single point (9 atoms, 1,440 k-points): 32 s on 4 vCPUs (AMD EPYC).", "r²SCAN single point, 2 runs (9 atoms, 1,440 k-points): 25 s each on 4 vCPUs (AMD EPYC).", "r²SCAN single point, 6 runs (72 atoms): from 96 s (18 k-points, spin-polarised) to 8.6 min (180 k-points) on 16 vCPUs, summing to 22 min.", "r²SCAN relaxation in a fixed cell, 7 runs (72 atoms, 18 k-points): from 49 s (4 steps) to 3.6 min (12 steps) on 16 vCPUs (AMD EPYC), summing to 11 min.", "Together these used 8.9 vCPU-hours.", "Its runs, timed or not, include those on the perfect crystal, but not any shared ones behind its elements' energies and its competing phases."]}}